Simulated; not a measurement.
{"formula": "La2HfSe5", "space_group": "Pnma", "property": "electric field gradients and quadrupole couplings", "method": {"name": "r²SCAN", "program": "dft", "known_error": "In our tests on 74 crystals, 83 quadrupole couplings of various elements lay typically 10% from the measured ones, and within 25% four times in five, though small ones can be far off."}, "notes": ["The gradients are for atoms at rest. Vzz is the tensor's principal value of largest size. A coupling is the size of eQVzz/h, for the isotope's tabulated quadrupole moment Q (Stone, IAEA, INDC(NDS)-0833, 2021). A site's number counts its element's sites in the structure's order.", "Spin–orbit coupling is left out, which can move the gradients at and beside Hf. In our tests it moved some heavy elements' by next to nothing, and Bi's in Bi₂Se₃ by over half.", "The remaining notes are on the crystal's structure and ground state.", "The gap in r²SCAN is typically 20 to 30% too narrow, by our tests."], "caution": "Some of these results are doubtful; see the notes after them.", "values": {"sites": {"La": {"Vzz_1e21_V_per_m2": 6.0, "asymmetry": 0.36, "Vzz_axis": "at 69° to its shortest bond (to Se)", "isotope": "139La", "quadrupole_coupling_size_MHz": 29.9, "highest_NQR_line_MHz": 6.31}, "Hf": {"Vzz_1e21_V_per_m2": 12.7, "asymmetry": 0.76, "isotope": "177Hf", "quadrupole_coupling_size_MHz": 1034, "highest_NQR_line_MHz": 208}, "Se1": {"Vzz_1e21_V_per_m2": 3.51, "asymmetry": 0.68}, "Se2": {"Vzz_1e21_V_per_m2": 2.02, "asymmetry": 0.83}, "Se3": {"Vzz_1e21_V_per_m2": 3.34, "asymmetry": 0.93}, "Se4": {"Vzz_1e21_V_per_m2": 4.34, "asymmetry": 0.95}}}, "structure": {"cell": {"a": 12.05, "b": 8.554, "c": 7.77}, "sites": [["La", "8d", 0.1723, -0.0001, 0.0561], ["Hf", "4c", 0.0086, 0.25, 0.5728], ["Se", "4c", 0.0057, 0.25, 0.9414], ["Se", "4c", 0.1898, 0.25, 0.3593], ["Se", "4c", 0.2929, 0.25, 0.8399], ["Se", "8d", 0.0741, 0.5351, 0.6756]], "relaxed_in": "r²SCAN", "starting_structure": "a calculated one from the Materials Project"}, "ground_state": {"method": "r²SCAN", "program": "dft", "energy_above_hull_meV_per_atom": 0, "magnetic_order": "none"}, "notes_on_the_results": {"notes": ["Where the asymmetry is near 1, Vzz's sign and axis say little."]}, "run_times": {"this_property": ["r²SCAN single point with electric field gradients (32 atoms, 75 k-points): 35 s on 16 vCPUs (AMD EPYC)."]}}